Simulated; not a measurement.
{"formula": "NaCaInBr6", "space_group": "P-31c", "property": "refractive index and optical absorption", "method": {"name": "r²SCAN+rVV10 by independent particles, moved to HSE06's gap, without excitons, local fields, phonons or spin–orbit coupling", "program": "dft", "known_error": "In our tests on 54 crystals with direct gaps over 1.2 eV, it missed the refractive index measured below the gap by 3% on average, while Abbe numbers were about a quarter too high, and absorption near the edge was often only half the measured."}, "notes": ["The onsets share the error of HSE06's gap. In our tests on 31 oxides and halides of Zn, Cd, Ga, In, Ge, Sn or Sb, HSE06's gap was nearly always narrower than the measured one, by 0.55 eV on average.", "The remaining notes are on the crystal's structure and ground state.", "The gap of a halide in r²SCAN+rVV10 is typically 25 to 35% too narrow, by our tests."], "caution": "Some of these results are doubtful; see the notes after them.", "structure": {"cell": {"a": 7.073, "c": 12.761}, "sites": [["Na", "2b", 0, 0, 0], ["Ca", "2c", "1/3", "2/3", 0.25], ["In", "2d", "2/3", "1/3", 0.25], ["Br", "12i", 0.0202, 0.3607, 0.6272]], "relaxed_in": "r²SCAN+rVV10", "starting_structure": "a calculated one from the Alexandria database"}, "values": {"refractive_index_at_long_wavelengths": 1.85, "electronic_permittivity": 3.43, "refractive_index_at_589_nm": 1.9, "refractive_index_at_589_nm_by_polarisation": {"across c": 1.9, "along c": 1.89}, "birefringence_at_long_wavelengths": 0.012, "birefringence_at_589_nm": 0.013, "abbe_number": 24, "onset_of_direct_absorption_at_1_per_μm_eV": 3.83, "onset_above_band_gap_eV": 0.06, "onset_of_direct_absorption_at_10_per_μm_eV": 4.15, "direct_absorption_at_589_nm_per_μm": 0, "efficiency_of_an_ideal_solar_cell_0.5_μm_thick_by_direct_absorption_percent": 0.2}, "ground_state": {"method": "r²SCAN+rVV10", "program": "dft", "energy_above_hull_meV_per_atom": 14, "magnetic_order": "none"}, "notes_on_the_results": {"notes": ["Every transition is moved up by 0.66 eV, which makes the least direct gap 3.77 eV, as in HSE06. That is also its band gap.", "The transition across r²SCAN+rVV10's least direct gap, at Γ, is allowed: its Kane energy 2|p|²/m is 1.06 eV, as a mean over polarisations (0.00 across c and 3.2 along c).", "Some polarisation reaches 1 per μm at 3.78 eV, and at 4.01 eV all of them do, a spread of 0.23 eV. By axis, it is first reached at 4.01 eV across c and 3.78 eV along c.", "Up to 11 eV, the mean ε₂, smoothed by 0.1 eV, has peaks of 2.0 at 5.0 eV, 4.5 at 6.7 eV and 6.5 at 8.3 eV.", "Spin–orbit coupling, which is left out, narrows the band gap by 0.08 eV, and may move the onsets by as much."]}, "run_times": {"this_property": ["HSE06 single point with band energies (18 atoms, 12 k-points, bands at 3 k-points): 48 s on 16 vCPUs (Intel Xeon).", "r²SCAN+rVV10 single point with independent-particle optics (18 atoms, 48 k-points, 181 bands, k·p interpolation between the k-points): 98 s on 4 vCPUs (Intel Xeon).", "r²SCAN+rVV10 single point with independent-particle optics (18 atoms, 48 k-points, 1 k-point for the optics, 51 empty bands): 39 s on 4 vCPUs (Intel Xeon).", "Together these used 22 vCPU-minutes."]}}